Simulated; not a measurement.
{"formula": "Y4NiPt3", "space_group": "Pmm2", "property": "plasma frequency and Fermi velocity", "method": {"name": "r²SCAN", "program": "The DFT code and BoltzTraP2 26.3.1", "known_error": "In our tests on 28 metals, its plasma frequencies missed the measured ones by 13% in the median and were mostly too high, most of all in the magnets Fe and FeSn, at 1.7 and 2.6 times the measured."}, "notes": ["BoltzTraP2 interpolated the bands from 1365 irreducible k-points. The sums over the Fermi surface are at 300 K, without spin–orbit coupling. The plasma frequency is Drude's, unscreened. All electrons are taken to have one mean free path λ, which isn't calculated. Correlations that make electrons heavier are left out."], "caution": "The crystal's structure or ground state is in some doubt; see the notes after the results.", "structure": {"cell": {"a": 3.805, "b": 4.367, "c": 10.45}, "sites": [["Y", "1a", 0, 0, 0], ["Y", "1b", 0, 0.5, 0.2835], ["Y", "1c", 0.5, 0, 0.5069], ["Y", "1d", 0.5, 0.5, 0.7805], ["Ni", "1a", 0, 0, 0.7187], ["Pt", "1b", 0, 0.5, 0.5679], ["Pt", "1c", 0.5, 0, 0.2308], ["Pt", "1d", 0.5, 0.5, 0.0544]], "relaxed_in": "r²SCAN", "starting_structure": "a calculated one from the Alexandria database"}, "values": {"plasma_frequency_eV": 4.4, "rms_fermi_velocity_1e5_m_per_s": 4.83, "resistivity_times_mean_free_path_1e-16_ohm_m2": 13.2, "lowest_plasma_frequency_eV": 3.07, "highest_plasma_frequency_eV": 5.26, "resistivity_times_mean_free_path_along_best_axis_1e-16_ohm_m2": 9.53, "resistivity_times_mean_free_path_along_worst_axis_1e-16_ohm_m2": 27.6}, "ground_state": {"method": "r²SCAN", "program": "dft", "energy_above_hull_meV_per_atom": 8, "magnetic_order": "none"}, "notes_on_the_results": {"notes": ["The plasma frequency is 5.26 eV along b, 4.59 along a and 3.07 along c, with a root mean square of 4.40. On their own k-mesh, these sums have 0.69 states per eV and atom at the Fermi level.", "The resistivity times λ is 9.53 × 10⁻¹⁶ Ω m² along b, 11.6 along a and 27.6 along c, with a harmonic mean of 13.2.", "The remaining notes are on the crystal's structure and ground state.", "Another structure of this formula, one from OQMD in space group Pm, lies 7 meV per atom below the crystal."]}, "run_times": {"this_property": ["r²SCAN single point with band energies (8 atoms, 252 k-points, bands at 90 k-points): 29 s on 4 vCPUs (AMD EPYC).", "r²SCAN single point with band energies, 6 runs (8 atoms, 252 k-points): from 12 s (bands at 216 k-points) to 41 s (bands at 1,365 k-points) on 16 vCPUs (AMD EPYC), summing to 2.2 min.", "BoltzTraP2, band interpolation and Boltzmann transport, 4 runs (8 atoms, 6 bands): from 4 s (90 irreducible k-points) to 10 s (1,365 irreducible k-points) on 4 vCPUs (Intel Xeon), summing to 23 s.", "Together these used 38 vCPU-minutes."]}}